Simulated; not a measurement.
{"material": "amorphous Zr₀.₇Si₀.₃O₁.₄₅N₀.₃₆ on GaN", "family": "amorphous insulators on GaN and silicon carbide", "design": {"channel": "GaN", "host": "Zr", "guest": "Si", "share": 0.3, "nitrogen": 0.2}, "what": "one cell of amorphous Zr₀.₇Si₀.₃O₁.₄₅N₀.₃₆", "formula": "Zr26N14O53Si11", "method": "Quenched from the melt with the learned potential PET-MAD, which also gave the vibrations, and relaxed with its cell in r²SCAN (our DFT code). The gap with vibrations is from one snapshot, so its difference from the gap at rest is noisy. A gap is at Γ. It passes over one filled level for every 20 anions, and up to as many empty ones that are spread over fewer than ten atoms. The optical permittivity is from r²SCAN in VASP.", "check_against_measurements": {"summary": "Barriers for holes were compared with 18 photoemission values from three groups, mostly of simple oxides on GaN. A change of insulator within one group's values was 0.63 eV off, against 1.03 eV for predicting no change, but among the metal oxides alone it was hardly better than predicting no change. Barriers for electrons failed the same check (1.6 eV off, no better than no change), and oxynitrides, the interface's own dipole and the other properties are unchecked.", "properties": {"barrier for holes": {"bar": "missed, with an error in a change of 0.63 eV, where 0.5 was allowed and predicting no change gives 1.03", "least_change_taken_as_resolved": "0.65 eV"}}, "failed": {"barrier for electrons": "an error in a change of 1.63 eV, against a bar of 0.50 and 1.60 for predicting no change"}}, "known_limit": "Against 12 measured cases on GaN and SiC, ten of this method's conduction edges were within about 0.8 eV, as often high as low. MgO's was about 3 eV too low, and that of an oxide of Al and Ti 1.5 eV too high. So a change in the barrier for electrons between insulators was no better than predicting none.", "caveats": ["By our own rule, a cell is partly crystallised if its cations' strongest Bragg peak is over half a perfect crystal's. Glassy ones have 0.15 to 0.4 of it, and some lie between.", "The hybrid's gaps of these glasses can miss those of real films by about 2 eV either way. Silica's is 9.9 eV against a measured 8.9 (Afanas'ev and Stesmans, 2000), and MgO's barriers on GaN are 2.3 eV for holes and 0.1 for electrons, against a measured 1.2 and 2.8 (Supardan and colleagues, 2019)."], "quench_ps": 13.8, "partly_crystallised": false, "density_g_cm3": 4.469, "optical_permittivity_zz": 4.205, "gap_ev": {"r2scan": 3.237, "hse06": 4.117, "dielectric_dependent_pbe0": 4.769, "dielectric_dependent_pbe0_with_vibrations": 4.568}, "cations": {"Si": {"anions_around": 4.0, "median_bond_angstrom": 1.652}, "Zr": {"anions_around": 6.269, "median_bond_angstrom": 2.144}}, "largest_force_left_ev_angstrom": 0.042, "structure_from_learned_potential": {"lattice_angstrom": [[11.173, 0.0, 0.0], [0.0, 11.173, 0.0], [0.0, 0.0, 11.173]], "sites_fractional": [["O", 0.3784, 0.1548, 0.8404], ["O", 0.8785, 0.6377, 0.6016], ["O", 0.0729, 0.8067, 0.6796], ["O", 0.0124, 0.011, 0.7971], ["N", 0.9893, 0.7207, 0.8795], ["O", 0.2212, 0.3134, 0.806], ["Zr", 0.2026, 0.5169, 0.1367], ["Zr", 0.5833, 0.6165, 0.7837], ["Zr", 0.0153, 0.6144, 0.74], ["O", 0.651, 0.1924, 0.7574], ["Zr", 0.8123, 0.1044, 0.7942], ["O", 0.4107, 0.5504, 0.801], ["N", 0.0627, 0.2533, 0.3954], ["Zr", 0.3742, 0.3643, 0.8731], ["Zr", 0.1747, 0.1412, 0.7939], ["O", 0.6821, 0.8678, 0.497], ["Si", 0.6302, 0.3385, 0.7246], ["O", 0.479, 0.381, 0.4611], ["O", 0.3609, 0.4183, 0.2248], ["O", 0.0699, 0.6343, 0.1192], ["Si", 0.4767, 0.0769, 0.4088], ["Si", 0.3572, 0.0775, 0.9675], ["Zr", 0.9336, 0.1283, 0.3037], ["O", 0.4968, 0.3252, 0.0148], ["N", 0.5245, 0.7053, 0.327], ["N", 0.8001, 0.9802, 0.3109], ["Zr", 0.2335, 0.819, 0.581], ["O", 0.8284, 0.4495, 0.0559], ["O", 0.0742, 0.3918, 0.0882], ["N", 0.281, 0.5034, 0.976], ["Si", 0.2363, 0.5364, 0.4761], ["O", 0.9324, 0.4675, 0.3132], ["O", 0.1855, 0.5821, 0.7591], ["O", 0.9808, 0.4348, 0.5281], ["Zr", 0.6768, 0.7064, 0.2083], ["N", 0.4779, 0.3324, 0.6981], ["Si", 0.6696, 0.9874, 0.2302], ["N", 0.2281, 0.0039, 0.9437], ["O", 0.6816, 0.4949, 0.4023], ["Si", 0.3704, 0.7045, 0.3194], ["N", 0.095, 0.1513, 0.615], ["O", 0.8995, 0.8677, 0.5146], ["O", 0.7153, 0.361, 0.6079], ["Zr", 0.8409, 0.562, 0.4356], ["Zr", 0.4139, 0.8725, 0.8344], ["Si", 0.0352, 0.4007, 0.3914], ["Si", 0.7923, 0.1229, 0.0584], ["O", 0.6458, 0.441, 0.8291], ["O", 0.7839, 0.7069, 0.0524], ["O", 0.3204, 0.1688, 0.0742], ["Zr", 0.0114, 0.9786, 0.6183], ["O", 0.1008, 0.0592, 0.2716], ["Zr", 0.5119, 0.4956, 0.3147], ["Zr", 0.9588, 0.3317, 0.9698], ["N", 0.8021, 0.7214, 0.344], ["N", 0.3637, 0.149, 0.3376], ["O", 0.607, 0.545, 0.1523], ["O", 0.5489, 0.9923, 0.3111], ["O", 0.9702, 0.4856, 0.8679], ["O", 0.1496, 0.958, 0.4918], ["O", 0.2773, 0.4325, 0.5675], ["O", 0.3016, 0.6698, 0.2023], ["Zr", 0.109, 0.8645, 0.8736], ["Si", 0.2839, 0.6024, 0.8629], ["O", 0.4302, 0.9833, 0.5157], ["O", 0.3596, 0.5808, 0.4099], ["O", 0.4646, 0.9831, 0.976], ["Zr", 0.4883, 0.118, 0.6629], ["O", 0.755, 0.6859, 0.8065], ["Si", 0.8025, 0.8631, 0.4053], ["Zr", 0.7724, 0.7794, 0.645], ["O", 0.0713, 0.1856, 0.943], ["O", 0.7867, 0.012, 0.9633], ["O", 0.677, 0.1077, 0.1477], ["O", 0.3337, 0.2051, 0.5728], ["O", 0.03, 0.9185, 0.0317], ["O", 0.53, 0.9621, 0.7296], ["Zr", 0.9364, 0.6071, 0.0143], ["O", 0.3328, 0.8076, 0.4136], ["N", 0.5529, 0.7591, 0.8918], ["Zr", 0.4233, 0.2575, 0.1968], ["O", 0.1585, 0.4778, 0.3652], ["Zr", 0.6587, 0.3835, 0.0781], ["O", 0.8593, 0.0896, 0.6179], ["O", 0.1685, 0.6494, 0.5298], ["O", 0.9113, 0.2563, 0.7728], ["O", 0.7824, 0.9122, 0.7649], ["O", 0.2769, 0.7479, 0.8871], ["Zr", 0.9449, 0.2543, 0.5883], ["Zr", 0.7196, 0.8265, 0.9286], ["Zr", 0.5078, 0.8087, 0.5066], ["Zr", 0.1021, 0.0645, 0.081], ["O", 0.7687, 0.2395, 0.9732], ["Si", 0.3915, 0.3418, 0.5723], ["O", 0.8326, 0.2357, 0.4228], ["O", 0.6538, 0.8736, 0.1393], ["N", 0.9216, 0.1548, 0.1284], ["O", 0.3974, 0.7706, 0.6473], ["O", 0.613, 0.6869, 0.6169], ["Zr", 0.1983, 0.1307, 0.4383], ["O", 0.2508, 0.9464, 0.7236], ["Zr", 0.6644, 0.2973, 0.4355], ["N", 0.5966, 0.3232, 0.2473], ["N", 0.5742, 0.1544, 0.4974]]}, "structure_after_r2scan": {"lattice_angstrom": [[10.978, -0.105, -0.034], [-0.105, 11.452, -0.059], [-0.034, -0.059, 11.01]], "sites_fractional": [["O", 0.365, 0.1156, 0.8264], ["O", 0.8879, 0.6336, 0.5809], ["O", 0.0544, 0.8009, 0.6839], ["O", 0.0014, 0.0228, 0.8035], ["N", 0.9913, 0.7164, 0.8997], ["O", 0.2315, 0.3081, 0.8185], ["Zr", 0.2137, 0.5211, 0.1393], ["Zr", 0.6139, 0.6154, 0.7909], ["Zr", 0.0007, 0.6125, 0.7431], ["O", 0.6452, 0.1961, 0.7589], ["Zr", 0.7956, 0.0863, 0.7826], ["O", 0.4226, 0.5757, 0.7958], ["N", 0.0668, 0.251, 0.3847], ["Zr", 0.3755, 0.391, 0.8741], ["Zr", 0.1665, 0.1419, 0.7977], ["O", 0.6907, 0.8667, 0.4924], ["Si", 0.6297, 0.3382, 0.7304], ["O", 0.4761, 0.3831, 0.4625], ["O", 0.3542, 0.4134, 0.2261], ["O", 0.0823, 0.6372, 0.1442], ["Si", 0.4729, 0.0782, 0.4132], ["Si", 0.3476, 0.0567, 0.9645], ["Zr", 0.923, 0.1324, 0.3025], ["O", 0.4832, 0.3362, 0.0115], ["N", 0.5331, 0.7052, 0.3385], ["N", 0.7985, 0.9821, 0.3085], ["Zr", 0.2259, 0.8245, 0.5788], ["O", 0.8268, 0.4442, 0.0567], ["O", 0.0654, 0.4204, 0.067], ["N", 0.2884, 0.527, 0.9727], ["Si", 0.2366, 0.5393, 0.4835], ["O", 0.9361, 0.4567, 0.3058], ["O", 0.1796, 0.5988, 0.7645], ["O", 0.9803, 0.4247, 0.5285], ["Zr", 0.6729, 0.7067, 0.1985], ["N", 0.4753, 0.3352, 0.7034], ["Si", 0.6605, 0.9819, 0.2352], ["N", 0.2048, 1.0, 0.9577], ["O", 0.6824, 0.4955, 0.4027], ["Si", 0.3787, 0.7043, 0.3264], ["N", 0.0893, 0.1566, 0.6162], ["O", 0.9109, 0.8675, 0.5038], ["O", 0.7171, 0.3616, 0.6141], ["Zr", 0.8474, 0.5644, 0.4171], ["Zr", 0.4705, 0.8553, 0.8377], ["Si", 0.0366, 0.3936, 0.3917], ["Si", 0.7654, 0.1239, 0.0559], ["O", 0.6483, 0.4363, 0.8407], ["O", 0.8072, 0.6904, 0.0634], ["O", 0.3406, 0.1572, 0.0665], ["Zr", 0.0118, 0.9809, 0.6232], ["O", 0.0822, 0.0562, 0.2577], ["Zr", 0.5095, 0.4979, 0.3151], ["Zr", 0.9444, 0.326, 0.9612], ["N", 0.8056, 0.7233, 0.3348], ["N", 0.3611, 0.1442, 0.3352], ["O", 0.5978, 0.5458, 0.1503], ["O", 0.5438, 0.9814, 0.3268], ["O", 0.9628, 0.4784, 0.8575], ["O", 0.1465, 0.9611, 0.4854], ["O", 0.2781, 0.4397, 0.5779], ["O", 0.3209, 0.6645, 0.2019], ["Zr", 0.1121, 0.8632, 0.8665], ["Si", 0.292, 0.6231, 0.8574], ["O", 0.4229, 0.9922, 0.5254], ["O", 0.3614, 0.583, 0.4154], ["O", 0.4528, 0.9628, 0.9787], ["Zr", 0.485, 0.1195, 0.6695], ["O", 0.7965, 0.6707, 0.7862], ["Si", 0.8098, 0.8628, 0.395], ["Zr", 0.7876, 0.7754, 0.6302], ["O", 0.0695, 0.1944, 0.9554], ["O", 0.769, 0.0162, 0.9561], ["O", 0.6536, 0.0982, 0.1507], ["O", 0.3273, 0.2123, 0.5706], ["O", 0.9774, 0.9113, 0.0096], ["O", 0.5628, 0.9725, 0.7306], ["Zr", 0.9571, 0.583, 0.0322], ["O", 0.3353, 0.808, 0.4156], ["N", 0.6048, 0.7555, 0.8974], ["Zr", 0.4194, 0.2546, 0.1953], ["O", 0.1592, 0.4767, 0.3717], ["Zr", 0.6523, 0.388, 0.0731], ["O", 0.8539, 0.0859, 0.6085], ["O", 0.1704, 0.6532, 0.5317], ["O", 0.8978, 0.2441, 0.7803], ["O", 0.8147, 0.8994, 0.7557], ["O", 0.2921, 0.7659, 0.8802], ["Zr", 0.9363, 0.2543, 0.5941], ["Zr", 0.8204, 0.8128, 0.932], ["Zr", 0.5123, 0.8218, 0.5103], ["Zr", 0.0646, 0.0535, 0.0729], ["O", 0.7417, 0.2427, 0.981], ["Si", 0.3879, 0.3446, 0.5754], ["O", 0.8293, 0.2398, 0.4248], ["O", 0.6491, 0.8683, 0.1475], ["N", 0.9, 0.1572, 0.1248], ["O", 0.394, 0.7977, 0.6532], ["O", 0.6123, 0.7022, 0.6271], ["Zr", 0.1964, 0.1319, 0.4382], ["O", 0.2033, 0.9572, 0.715], ["Zr", 0.6601, 0.3021, 0.4359], ["N", 0.594, 0.3254, 0.2446], ["N", 0.5716, 0.1606, 0.4991]]}, "run_times": ["r²SCAN and HSE06 on the channel's crystal in our DFT code (4 atoms): 11 s on 16 vCPUs (Intel Xeon).", "melt, quench and vibrations of the glass with PET-MAD, 6 runs (104 atoms): 2,156 to 2,627 s each on 4 vCPUs (AMD EPYC).", "r²SCAN relaxation of the glass in our DFT code, 6 runs (104 atoms): 199 to 451 s each on 16 vCPUs (AMD EPYC, Intel Xeon).", "levels of the glass in our DFT code, once with HSE06 and twice with dielectric-dependent PBE0, 6 runs (104 atoms): 193 to 361 s each on 16 vCPUs (AMD EPYC, Intel Xeon).", "melt and quench of the insulator on the channel with PET-MAD, 10 runs (289 atoms): 654 to 1,839 s each on 16 vCPUs (AMD EPYC, Intel Xeon).", "r²SCAN relaxation of the stack in our DFT code, 10 runs (379 atoms): 376 to 595 s each on 16 vCPUs (AMD EPYC, Intel Xeon)."]}